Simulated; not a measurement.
{"formula": "VAsP", "space_group": "C2/m", "property": "Bader charges", "method": {"name": "r²SCAN, with Bader's analysis of the density", "program": "our DFT code", "known_error": "In our tests on over 100 crystals, our DFT code's and VASP's mean charges of an element differed by 0.01 e in the median, and by about 0.3 e at most, in perchlorates, where our DFT code's match a calculation with all the electrons."}, "notes": ["A Bader charge is not an oxidation state: in a salt it's usually smaller, and in an alloy it also counts how the atoms share the space.", "Our own script averages the atoms' charges, and gives any maximum of the density on a bond between two like atoms of a non-metal or metalloid to those atoms.", "Electrons between the atoms, as in an electride, count as an atom's unless the density has a maximum there."], "structure": {"cell": {"a": 8.747, "b": 3.207, "c": 7.282, "beta": 120.22}, "sites": [["V", "4i", 0.1615, 0, 0.2065], ["As", "4i", 0.4051, 0, 0.1084], ["P", "4i", 0.141, 0, 0.5303]], "relaxed_in": "r²SCAN", "starting_structure": "a calculated one from the Open Quantum Materials Database"}, "values": {"mean_charges_e": {"V": 1.17, "As": -0.67, "P": -0.51}, "mean_basin_volumes_Å3": {"V": 9.3, "As": 18.2, "P": 16.6}}, "ground_state": {"method": "r²SCAN", "program": "our DFT code", "energy_above_hull_meV_per_atom": 75, "magnetic_order": "none"}, "run_times": {"this_property": ["Our DFT code, r²SCAN single point with Bader charges (6 atoms, 1,080 k-points): 31 s on 4 vCPUs (AMD EPYC)."]}}